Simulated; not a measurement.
{"formula": "Sr4GaSb4", "space_group": "P4_2/nmc", "property": "optical response and colour of a metal", "method": {"name": "r²SCAN+rVV10", "program": "dft", "known_error": "In our tests on 21 metals, its reflectance near 633 nm missed the measured one by 4 percentage points in the median, but by 19 to 28 in copper, TiN and AuAl₂, and in an earlier test by 38 in VN."}, "notes": ["The spectrum is that of independent particles, without local fields or spin–orbit coupling. The free electrons' damping isn't calculated, but taken as 0.1 eV. The transitions between bands are smeared by 0.1 eV, and their lifetimes, which would smooth peaks and dips, are left out.", "A reflectance is a flat surface's at normal incidence, and the colour is that of its mirror reflection in daylight. They and ε are means over polarisations. The film is free-standing and has that mean ε, and the sunlight is AM1.5G. The sphere is far smaller than the wavelength, and a value for a range is a mean over photon energy.", "The lowest plasmon is taken as the first energy at which ε₁ rises through zero with an ε₂ under 2, or under 5 if that zero is sharp. The strongest peak of energy loss can lie far higher. Over 8 eV ε₁ often grazes zero, so the plasmon can be many eV wide, and another zero could have counted. Its energy hasn't been tested against measurement."], "values": {"unscreened_plasma_energy_of_free_electrons_eV": 1.83, "least_unscreened_plasma_energy_over_polarisations_eV": 1.75, "polarisation_of_plasmon_and_onset": "none, as they are those of the mean ε", "lowest_plasmon_eV": 12.17, "interband_onset_eV": null, "reflectance_percent": {"450 nm": 32, "550 nm": 32, "633 nm": 28, "650 nm": 28}, "permittivity_at_633_nm": {"ε1": 9.2, "ε2": 4.1}, "interband_ε2": {"0.5 eV": 21, "0.75 eV": 7.5, "1 eV": 4.9, "1.25 eV": 1.6, "1.5 eV": 3.0, "2 eV": 4.3, "3 eV": 9.5, "5 eV": 9.1}, "colour_CIELAB": {"L*": 63, "a*": -3, "b*": -2, "C*": 4}, "sunlight_absorbed_by_an_opaque_piece_percent": 70, "daylight_through_a_10_nm_film_percent": 49, "width_of_hyperbolic_range_eV": 0.0, "absorption_of_a_small_sphere_in_water_um2_per_um3": {"400 to 700 nm": 9.6, "700 to 1350 nm": 5.9}, "mean_interband_ε2_from_800_to_2500_nm": 6.5}, "structure": {"origin_choice": 2, "cell": {"a": 9.503, "c": 6.862}, "sites": [["Sr", "8g", 0.25, 0.0129, 0.5497], ["Ga", "2a", 0.75, 0.25, 0.75], ["Sb", "8g", 0.25, 0.5123, 0.0375]], "relaxed_in": "r²SCAN+rVV10", "starting_structure": "a calculated one from the Alexandria database"}, "ground_state": {"method": "r²SCAN+rVV10", "program": "dft", "energy_above_hull_meV_per_atom": 44, "magnetic_order": "none"}, "notes_on_the_results": {"notes": ["The free electrons' plasma energy is 1.83 eV (1.9 across c and 1.7 along c). The mean ε₁ first rises through zero at 0.89 eV, but with an ε₂ of 5.9 that is too damped to count as a plasmon. The lowest zero that is sharp, or has little loss, is the plasmon at 12.17 eV.", "Up to 8 eV, the mean ε₂ of the transitions between bands has a local peak of 10 at 3.1 eV. It is already over 1 at 0.3 eV, the lowest energy that is looked at, so no onset is given. A clear window, in which it stays under 1 just above the plasmon, is looked for only where the plasmon lies under 5 eV.", "Between 0.5 and 5 eV, a small sphere of it in water absorbs with its most prominent peak at 0.89 eV, where its cross-section for each volume is 12 μm² per μm³ and ε is −1.2 + 6.3i for the polarisation that absorbs most. By 5 eV that cross-section has risen further, to 50. The sphere's plasmon needs ε₁ near −3.5 and a small ε₂.", "From 4.96 eV to 5.12 eV, ε₁ is negative for one polarisation and positive for another, and that is the widest of several such stretches. But to count as hyperbolic it has to be larger in size than ε₂ in both, and no such range is 0.05 eV wide. Within that stretch it comes nearest at 5.01 eV, where ε is 0.58 + 8.7i across c and −0.66 + 9.8i along c."]}, "run_times": {"this_property": ["r²SCAN+rVV10 single point with independent-particle optics (18 atoms, 175 k-points, 318 bands, k·p interpolation between the k-points): 80 s on 16 vCPUs (AMD EPYC)."]}}